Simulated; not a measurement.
{"formula": "SrCN2", "space_group": "R-3m", "property": "point defect", "of": {"defect": "Si on N's site"}, "method": {"name": "HSE06 supercell at one k-point, with the atoms held where r²SCAN left them after a search in PBEsol, and corrected for its size", "program": "VASP 6.6.1, with our DFT code for the band gap and the permittivities, and pydefect 0.10.1 for the correction", "known_error": "Only two deep acceptors' levels were checked, which were 0.06 and 0.13 eV deeper than measured."}, "notes": ["Charges from +3 to −1 were calculated, in a supercell of 48 atoms whose images lie 9.7 Å apart. There, at one mean-value k-point, away from Γ, VASP relaxed 14 defect structures with PBEsol, and then, with r²SCAN, the best at each charge that the defect held. A relaxation stops, often at its first step in the second functional, once it is predicted to gain under 4 meV more in the first or 8 meV in the second, and that gain is counted. One that runs out of steps may have up to 50 meV left. The size correction (after Kumagai and Oba) uses a static permittivity of 6.2 to 9.5 by axis.", "The remaining notes are on the crystal's structure and ground state.", "The gap in r²SCAN is typically 20 to 30% too narrow, by our tests."], "caution": "Some of these results are doubtful; see the notes after them.", "values": {"host_band_gap_eV": 4.38, "stable_charges": [3, 1, 0, -1], "further_charges_may_be_stable": true, "transition_levels": [{"charges": "+3/+1", "above_valence_band_eV": 1.64, "below_conduction_band_eV": 2.74}, {"charges": "+1/0", "above_valence_band_eV": 1.92, "below_conduction_band_eV": 2.46}, {"charges": "0/-1", "above_valence_band_eV": 2.62, "below_conduction_band_eV": 1.76}]}, "structure": {"cell": {"a": 3.973, "c": 15.095}, "sites": [["Sr", "3a", 0, 0, 0], ["C", "3b", 0, 0, 0.5], ["N", "6c", 0, 0, 0.4185]], "relaxed_in": "r²SCAN", "starting_structure": "a measured one from the Crystallography Open Database"}, "ground_state": {"method": "r²SCAN", "program": "our DFT code", "energy_above_hull_meV_per_atom": 0, "magnetic_order": "none"}, "notes_on_the_results": {"notes": ["VASP then ran HSE06 on five of the defect's structures and on the perfect cell, with the atoms held. Those are the states that were stable in r²SCAN or might become so, and the hybrid hasn't tested any other charge. The valence-band top is the perfect cell's highest level, moved by r²SCAN's step from its k-point to the true top, and the gap of 4.4 eV is HSE06's by our DFT code.", "As the Fermi level rises through the gap, the defect's charge goes from +3 to +1, then 0, then −1. (+3/+1) lies 1.64 eV above the valence-band top and 2.74 eV below the conduction-band bottom. It takes more than one electron at once (negative U), and there the charge +2 lies 0.19 eV higher. (+1/0) lies 1.92 eV above the valence-band top and 2.46 eV below the conduction-band bottom. (0/−1) lies 2.62 eV above the valence-band top and 1.76 eV below the conduction-band bottom.", "Counting from the valence-band top, the study from r²SCAN's energies, in the same gap, has (+3/+1) at 1.51 eV; (+1/0) at 1.78 eV; (0/−1) at 2.55 eV.", "At a charge of −1, it has 1 C at 1.71 Å, where N had 1 C at 1.23 Å, and lies 0.5 Å off the site, and one N atom has moved 1.0 Å away from the defect's site. At a charge of 0, with one unpaired electron and 81% of the atoms' spin on one Si and one N, it has 1 C at 1.72 Å, where N had 1 C at 1.23 Å, and lies 0.3 Å off the site, and one C atom has moved 0.8 Å away from the defect's site. At a charge of +1, it has 1 C at 1.79 Å and 1 N at 1.90 Å, where N had 1 C at 1.23 Å, and lies 1.5 Å off the site, and one N atom has moved 0.9 Å towards the defect's site. At a charge of +3, it has 2 N at 1.80 Å and 1 C at 1.89 Å, where N had 1 C at 1.23 Å, and lies 1.6 Å off the site, and 2 N atoms have moved 0.9 to 1.0 Å towards the defect's site.", "At a charge of +3, HSE06 leaves a force of 1.0 eV/Å, net of any in the perfect cell, on an atom, so that state might gain up to some tenths of an eV by relaxing.", "No charge more positive than +3 was calculated, though it may reach one, so a level may be missing. Only the nearest neighbours are listed, so longer bonds may be left out.", "HSE06 often makes so wide a gap too narrow, by a few tenths of an eV or, in the widest, by over 2 eV, so levels may lie further from one edge or both than is given, and one just inside the true gap may be missed.", "Another form of this crystal is 1 meV per atom lower, so this one may be unstable to a distortion that this supercell can't hold."]}, "run_times": {"this_property": ["Our DFT code, r²SCAN single point (4 atoms, 196 k-points): 4 s on 4 vCPUs (AMD EPYC).", "Our DFT code, HSE06 single point with band energies (4 atoms, 108 k-points, bands at 2 k-points): 7 s on 16 vCPUs (AMD EPYC).", "Our DFT code, r²SCAN single point with band energies (4 atoms, 320 k-points, bands at 4 k-points): 6 s on 4 vCPUs (AMD EPYC).", "Our DFT code, r²SCAN DFPT Γ-point phonons, permittivity and Born charges with their ground state (4 atoms, 196 k-points, further k-points of its own for the field's response): 16 s on 4 vCPUs (AMD EPYC).", "pydefect, finite-size charge corrections, 19 runs: 2 to 4 s each on 4 vCPUs, summing to 45 s.", "Its runs, timed or not, include those on the perfect crystal, and the semilocal search for the defect's structures."]}}